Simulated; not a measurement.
{"formula": "KNaTeO3·3H2O", "space_group": "P31c", "property": "Bader charges", "method": {"name": "r²SCAN, with Bader's analysis of the density", "program": "our DFT code", "known_error": "In our tests on over 100 crystals, our DFT code's and VASP's mean charges of an element differed by 0.01 e in the median, and by about 0.3 e at most, in perchlorates, where our DFT code's match a calculation with all the electrons."}, "notes": ["A Bader charge is not an oxidation state: in a salt it's usually smaller, and in an alloy it also counts how the atoms share the space.", "Our own script averages the atoms' charges, and gives any maximum of the density on a bond between two like atoms of a non-metal or metalloid to those atoms.", "The values leave out spin–orbit coupling.", "The remaining notes are on the crystal's structure and ground state.", "The gap in r²SCAN is typically 20 to 30% too narrow, by our tests."], "values": {"mean_charges_e": {"K": 0.87, "Na": 0.89, "H": 0.62, "Te": 2.25, "O": -1.29}, "mean_basin_volumes_Å3": {"K": 18.9, "Na": 8.5, "H": 1.6, "Te": 21.8, "O": 17.3}}, "structure": {"cell": {"a": 6.518, "c": 8.863}, "sites": [["K", "2b", "1/3", "2/3", 0], ["Na", "2b", "1/3", "2/3", 0.4283], ["H", "6c", 0.0232, 0.4319, 0.707], ["H", "6c", 0.0565, 0.6829, 0.6971], ["Te", "2a", 0, 0, 0.4694], ["O", "6c", 0.0049, 0.5491, 0.2648], ["O", "6c", 0.0937, 0.2888, 0.5657]], "relaxed_in": "r²SCAN", "starting_structure": "a measured one from the Crystallography Open Database"}, "ground_state": {"method": "r²SCAN", "program": "our DFT code", "energy_above_hull_meV_per_atom": 0, "magnetic_order": "none"}, "run_times": {"this_property": ["Our DFT code, r²SCAN single point with Bader charges (30 atoms, 150 k-points): 13 s on 16 vCPUs (AMD EPYC)."]}}